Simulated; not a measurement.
{"formula": "Pb0.255Ca0.745S", "space_group": "Fm-3m", "property": "random alloy", "of": {"alloy": "Pb1-xCaxS", "x": 0.745}, "method": {"name": "r²SCAN+rVV10 on a special quasirandom cell of 110 atoms, at 0 K and without the entropy of mixing; the gap is HSE06's without spin–orbit coupling, self-consistent on one k-point, plus what a dense mesh adds in the end members, and with degenerate band edges averaged", "program": "The DFT code, and icet 4.0 for the arrangement", "known_error": "In our tests on seven alloys with a gap and no moments, whose interaction parameters were between 0 and 0.25 eV, those lay 0.03 eV from measured or fitted values on average, usually above."}, "notes": ["The distances are means over each shared site's 6 nearest atoms.", "The formation energy is relative to fcc Ca, fcc Pb and orthorhombic S₈.", "Our list of phases has no other structure of this formula, so none was compared."], "structure": {"cell": {"a": 5.753}, "sites": [[{"Pb": 0.255, "Ca": 0.745}, "4a", 0, 0, 0], ["S", "4b", 0.5, 0.5, 0.5]], "relaxed_in": "r²SCAN+rVV10", "starting_structure": "one between the relaxed PbS and CaS, both begun in the structure of PbS, which is a measured one from the Crystallography Open Database"}, "values": {"band_gap_eV": null, "end_members_gaps_in_this_structure_eV": {"PbS": 0.8, "CaS": 3.38}, "mixing_energy_meV_per_atom": 16.0, "interaction_parameter_eV_per_shared_site": 0.169, "formation_energy_eV_per_atom": -2.008, "density_g_per_cm3": 4.0, "volume_Å3_per_atom": 23.8, "volume_above_vegards_law_percent": 0.6, "mean_nearest_neighbour_distances_Å": {"Pb–S": 2.94, "Ca–S": 2.86}}, "ground_state": {"method": "r²SCAN+rVV10", "program": "dft", "energy_above_hull_meV_per_atom": 16}, "notes_on_the_results": {"notes": ["Its gap in HSE06 has no value. Taken as they stand, this cell's levels give 3.06 eV, but that is 0.3 eV above the line between the end members' gaps, and so small a cell probably lacks the clusters that would narrow it.", "The structure is the supercell's average, in PbS's symmetry, and the atoms lie up to 0.17 Å from its sites. A learned potential took the relaxation's first steps, and DFT finished it."]}, "run_times": {"this_property": ["r²SCAN+rVV10 single point, 7 runs (2 atoms): from 1 s (9×9×9 k-mesh) to 12 s (6×6×6 k-mesh, spin-polarised) on 4 vCPUs, summing to 31 s.", "r²SCAN+rVV10 relaxation, 5 runs (2 atoms): from 3 s (5×5×5 k-mesh, 2 steps) to 15 s (9×9×9 k-mesh, 4 steps) on 4 vCPUs (Intel Xeon), summing to 39 s.", "r²SCAN+rVV10 relaxation (110 atoms, 2×2×2 k-mesh, 4 steps): 8.1 min on 16 vCPUs (AMD EPYC).", "r²SCAN+rVV10 single point with band energies, 6 runs (2 atoms): from 1 s (6×6×6 k-mesh, bands at 52 k-points) to 2 s (55 k-points, bands at 3 k-points) on 4 vCPUs, summing to 11 s.", "r²SCAN+rVV10 single point with band energies (110 atoms, 1 k-point, bands at 4 k-points): 2.4 min on 16 vCPUs (AMD EPYC).", "r²SCAN+rVV10+SOC single point with band energies, 4 runs (2 atoms): from 5 s (55 k-points, bands at 3 k-points) to 18 s (6×6×6 k-mesh, with a search for the band edges over many further k-points) on 4 vCPUs, summing to 37 s.", "The learned potential PET-MAD, first guess at the structure, which DFT may not use (2 atoms): 7 s on 4 vCPUs (AMD EPYC).", "The learned potential PET-MAD, relaxations of the shaken end members, with the choice of their supercell (110 atoms): 45 s on 4 vCPUs (AMD EPYC).", "HSE06 single point with band energies, 4 runs (2 atoms, bands at 3 k-points): from 7 s (55 k-points) to 26 s (7×7×7 k-mesh) on 16 vCPUs (AMD EPYC), summing to 52 s.", "icet and the learned potential PET-MAD, search for a special quasirandom structure, and its relaxation to start DFT from (110 atoms): 27 s on 4 vCPUs (Intel Xeon).", "HSE06 single point with unfolded bands (110 atoms, 1 k-point, bands at 2 k-points): 20 min on 32 vCPUs (AMD EPYC).", "Together these used 14 vCPU-hours.", "Of these, the runs added for a random alloy's supercell (methods run: r²SCAN+rVV10, a learned potential, HSE06, r²SCAN+rVV10+SOC) used 14 vCPU-hours.", "A calculation may also rest on runs that weren't added for it.", "Its runs, timed or not, include those on its pure end members."]}}